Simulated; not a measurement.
{"formula": "Tl5BiF8", "space_group": "R-3m", "property": "spin–orbit splittings at the band edges", "method": {"name": "r²SCAN with spin–orbit coupling", "program": "dft", "known_error": "In our tests on 11 semiconductors with no atom heavier than tellurium, r²SCAN's split-off energies were typically 5% under the measured ones (in Carrier and Wei, arXiv:cond-mat/0403409), while its gaps are usually too narrow, and its spin splittings have had only one test against measurement (Sakano et al., arXiv:1205.3005)."}, "notes": ["The bands, and so the gap, were made self-consistent with spin–orbit coupling, with no atom moved.", "The crystal has an inversion, which with time reversal keeps every level twofold, so no band's spins are split.", "The remaining notes are on the crystal's structure and ground state.", "Without spin–orbit coupling, the gap in r²SCAN of a compound of Pb, Bi or Po can be far wider than the real one, as it is in PbTe and Bi₂Te₃.", "With spin–orbit coupling a gap in r²SCAN is usually too narrow, so it needn't be nearer the real one than the gap without."], "values": {"r²SCAN_gap_without_the_coupling_eV": 3.66, "r²SCAN_gap_with_the_coupling_eV": 3.29, "valence_top_at": "Γ", "conduction_bottom_at": "Γ", "valence_spin_splitting_meV": 0, "valence_spin_splitting_coefficient_α_eV_Å": 0, "conduction_spin_splitting_meV": 0, "conduction_spin_splitting_coefficient_α_eV_Å": 0}, "structure": {"cell": {"a": 7.82, "c": 19.325}, "sites": [["Tl", "6c", 0, 0, 0.3703], ["Tl", "9d", 0.5, 0, 0.5], ["Bi", "3a", 0, 0, 0], ["F", "6c", 0, 0, 0.2452], ["F", "18h", 0.1364, 0.8636, 0.0688]], "relaxed_in": "r²SCAN", "starting_structure": "a calculated one from the Alexandria database"}, "ground_state": {"method": "r²SCAN", "program": "dft", "energy_above_hull_meV_per_atom": 85, "magnetic_order": "none"}, "notes_on_the_results": {"notes": ["Without the coupling, the conduction edge at Γ has three levels within 429 meV. With it, the second pair of levels there lies 212 meV higher than the first, and the third 573 meV higher. The closest fit to one threefold level has a split-off energy of 269 meV. That doesn't count as a value, since levels so far apart may be unrelated, and fit by chance.", "Without the coupling, the valence edge isn't a threefold level that lies clear of the other bands, so it gets no split-off energy.", "The remaining notes are on the crystal's structure and ground state.", "The crystal's relaxation began in space group C2/m with 14 atoms in the primitive cell, and ended within 0.03 Å of the higher symmetry of space group R-3m."]}, "run_times": {"this_property": ["r²SCAN+SOC single point with band energies (14 atoms, 3×3×3 k-mesh, with a search for the band edges over many further k-points): 15 s on 16 vCPUs (Intel Xeon)."]}}